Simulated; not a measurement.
{"formula": "C11H10O3", "space_group": "P2_1", "property": "point defect", "of": {"defect": "Cl on O's site", "site": ["O", "2a", 0.1309, 0.4998, 0.0206]}, "method": {"name": "HSE06 supercell at one k-point, with the atoms held where r²SCAN+rVV10 left them after a search in PBEsol, and corrected for its size", "program": "VASP 6.6.1, with our DFT code for the band gap and the permittivities, and pydefect 0.10.1 for the correction"}, "notes": ["Only the nearest neighbours are listed, so longer bonds may be left out.", "The remaining notes are on the crystal's structure and ground state.", "In a crystal of molecules, the gap in r²SCAN+rVV10 was typically 35 to 45% narrower than by G₀W₀ in our tests."], "caution": "Some of these results are doubtful; see the notes after them.", "values": {"host_band_gap_eV": 2.65, "stable_charges": [1, 0, -1], "transition_levels": [{"charges": "+1/0", "above_valence_band_eV": 0.44, "below_conduction_band_eV": 2.2}, {"charges": "0/-1", "above_valence_band_eV": 2.64, "below_conduction_band_eV": 0.0}]}, "structure": {"cell": {"a": 7.107, "b": 6.103, "c": 10.294, "beta": 99.34}, "sites": [["C", "2a", 0.0067, 0.0001, 0.0682], ["C", "2a", 0.0017, 0.5, 0.7923], ["C", "2a", 0.058, 0.5159, 0.5076], ["C", "2a", 0.0956, 0.5032, 0.3801], ["C", "2a", 0.1714, 0.481, 0.75], ["C", "2a", 0.2097, 0.9963, 0.0342], ["C", "2a", 0.2024, 0.4715, 0.615], ["C", "2a", 0.2764, 0.4428, 0.3565], ["C", "2a", 0.3842, 0.4126, 0.5898], ["C", "2a", 0.3901, 0.9841, 0.8632], ["C", "2a", 0.4201, 0.3972, 0.4616], ["H", "2a", -0.0144, 0.5377, 0.297], ["H", "2a", 0.0834, 0.0607, 0.4752], ["H", "2a", 0.1325, 0.0081, 0.2744], ["H", "2a", 0.2981, 0.4667, 0.8247], ["H", "2a", 0.301, 0.4314, 0.2555], ["H", "2a", 0.3592, 0.9915, 0.7563], ["H", "2a", 0.4794, 0.1216, 0.9023], ["H", "2a", 0.4607, 0.8304, 0.8955], ["H", "2a", 0.4389, 0.8506, 0.5556], ["H", "2a", 0.4966, 0.3815, 0.6723], ["O", "2a", 0.1309, 0.4998, 0.0206], ["O", "2a", 0.2066, 0.9955, 0.9054], ["O", "2a", 0.3533, 0.9928, 0.116]], "relaxed_in": "r²SCAN+rVV10", "starting_structure": "a measured one from the Crystallography Open Database"}, "ground_state": {"method": "r²SCAN+rVV10", "program": "our DFT code", "energy_above_hull_meV_per_atom": 234, "magnetic_order": "none"}, "notes_on_the_results": {"notes": ["Charges from +1 to −1 were calculated, in a supercell of 96 atoms whose images lie 9.4 Å apart. There, at one mean-value k-point, away from Γ, VASP relaxed twelve defect structures with PBEsol, and then, with r²SCAN+rVV10, the best at each charge that the defect held. A relaxation stops, often at its first step in the second functional, once it is predicted to gain under 4 meV more in the first or 8 meV in the second, and that gain is counted. One that runs out of steps may have up to 50 meV left. The size correction (after Kumagai and Oba) uses a static permittivity of 3.2 to 5.3 by axis. Of three sites it is on the one that is lowest at a charge of +1, by 0.74 and 0.93 eV in PBEsol. Its other charges were started only there, and on another site its levels may differ.", "VASP then ran HSE06 on three of the defect's structures and on the perfect cell, with the atoms held. Those are the states that were stable in r²SCAN or might become so, and the hybrid hasn't tested any other charge. The valence-band top is the perfect cell's highest level, moved by r²SCAN's step from its k-point to the true top, and the gap of 2.6 eV is HSE06's by our DFT code.", "As the Fermi level rises through the gap, the defect's charge goes from +1 to 0, then −1. (+1/0) lies 0.44 eV above the valence-band top and 2.20 eV below the conduction-band bottom. (0/−1) lies 2.64 eV above the valence-band top and 0.00 eV below the conduction-band bottom.", "Counting from the valence-band top, the study from r²SCAN+rVV10's energies, in the same gap, has (+1/0) at 0.40 eV; (0/−1) at 2.52 eV.", "At a charge of +1, it has 1 C at 1.69 Å, where O had 1 C at 1.23 Å. At a charge of 0, with one unpaired electron and 45% of the atoms' spin on two C, it has 1 C at 1.72 Å, where O had 1 C at 1.23 Å. At a charge of −1, it has 1 C at 1.74 Å, where O had 1 C at 1.23 Å.", "The level (0/−1) lies so near the conduction-band bottom that the charge −1 may not be stable. HSE06 often makes so wide a gap too narrow, by a few tenths of an eV or, in the widest, by over 2 eV, so levels may lie further from one edge or both than is given, and one just inside the true gap may be missed.", "The remaining notes are on the crystal's structure and ground state.", "Its volume ends 9% smaller and its cell's b ends 7% shorter than in the measured structure from which it began. The calculation leaves out thermal and zero-point expansion."], "on_the_method": {"known_error": "Twenty donors' levels were 0.13 eV from measured ones on average, but the eight deeper than 0.1 eV were 0.3 off and the worst 1.2."}}, "run_times": {"this_property": ["Our DFT code, r²SCAN single point, 2 runs (48 atoms): 10 s (24 k-points) and 17 s (90 k-points) on 16 vCPUs (Intel Xeon).", "Our DFT code, r²SCAN single point with band energies, 3 runs (48 atoms): from 15 s (48 k-points, bands at 4 k-points) to 19 s (24 k-points, bands at 76 k-points) on 16 vCPUs, summing to 52 s.", "Our DFT code, HSE06 single point with band energies (48 atoms, 24 k-points, bands at 2 k-points): 8.4 min on 16 vCPUs (Intel Xeon).", "Our DFT code, r²SCAN DFPT Γ-point phonons, permittivity and Born charges with their ground state (48 atoms, 36 k-points, further k-points of its own for the field's response): 3.9 min on 16 vCPUs (Intel Xeon).", "pydefect, finite-size charge corrections, 13 runs: 2 to 3 s each on 4 vCPUs (AMD EPYC), summing to 29 s.", "Its runs, timed or not, include those on the perfect crystal, and the semilocal search for the defect's structures."]}}